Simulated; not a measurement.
{"step": "COH* → CO* + H*", "face": "Mo₃Si(110)", "about": "Part of a network of reactions for the thermal atomic layer deposition of Mo3Si on itself. The slab was cut from the crystal at rev-vdW-DF2's lattice (a = 4.891 Å), and is 6.7 Å thick, with its lowest 44% of atoms held and Si outermost. In rev-vdW-DF2 it had the lowest surface energy of 15 endings of 5 low-index faces that aren't polar, each in its smallest cell, at chemical potentials midway between those of the film's equilibria with its two neighbouring solids. In rev-vdW-DF2's tests of this slab with Cl, CO and an adatom, a finer k-mesh than the energies' moved an energy of adsorption by up to 0.008 eV (0.5%), a wider cell (where the site was the same) by 0.005 eV (0.3%), and more held layers by 0.05 eV (3.1%), where the percentages are of those energies' mean size.", "method": "Plane-wave PAW DFT in our DFT code. rev-vdW-DF2 made the structures and vibrations, from starts that learned potentials proposed, and r²SCAN+rVV10, optB88-vdW and RPBE are single points on those structures. optB88-vdW is close kin to rev-vdW-DF2, so their agreement shows little, and RPBE has no dispersion, so it binds large fragments too weakly. A star marks what is adsorbed. Each fragment is alone in its cell on a clean face, where a film that grows is crowded and rough. Energies are electronic, with no zero-point energy unless they say so. The slab is Mo48Si24, with its lowest 32 atoms held, in a cell of 1.35 nm² by 22.5 Å, with a dipole correction. Its k-mesh is 2×2 shifted for structures and 3×3 shifted for energies, which are extrapolated from a Gaussian smearing of 0.2 eV. Each energy had a search for lower electronic states. rev-vdW-DF2's also tested for a magnet, and the other methods have spin only where it found one. Wavenumbers are with the slab held still, so by the reduced mass the stretch of a bond to one of its atoms is too low, by up to about half where that atom is much the lighter. Reactants and products are each at their lowest found, and apart, from runs that aren't among those timed here. Atoms count as bonded within 1.22 times the sum of their covalent radii plus 0.1 Å, and hollows of different stacking aren't told apart.", "search": "The learned potential PET-MAD began 18 scans and 40 guesses with the bonds half made, and refined the lowest, which it also tried at 24 other places. Another learned potential climbed from 32 copies of the lowest tops. DFT tried 2 of the lowest paths, and a lower one may exist. Moves between sites and conformers are taken to be faster than the step. One calculator jumped between all these structures, which is the likely cause of any warning on its trajectory's energy.", "known_errors": ["Against 15 barriers of small molecules on Ru, Rh, Ir and NiAl, derived from measurements (three are those of functionals that match molecular beams, one of them RPBE), the mean absolute error was 0.41 eV (46% of the mean size) in rev-vdW-DF2, 0.50 (55%) in r²SCAN+rVV10, 0.35 (39%) in optB88-vdW and 0.16 (18%) in RPBE. On average rev-vdW-DF2 put the 7 from the gas 0.56 eV (77%) too low, the 5 splittings on the surface 0.29 eV (31%) too low and the 3 recombinations 0.28 eV (22%) too high. In rev-vdW-DF2, 29 differences between them of over 0.2 eV (0.87 on average) were 58% off, and 86% had the right sign. So rev-vdW-DF2 missed our pass mark (0.2 eV and 25%, with differences under 50% off and 85% right in sign). RPBE met it. Trends between faces are barely tested. No measured case had a halogen, a precursor or a large ligand, or was on Mo or a silicide.", "A random 162 steps were searched again on PET-MAD alone, about three times as hard and from another seed. In rev-vdW-DF2 its top was over 0.1 eV lower (about 14% of a typical barrier) in 24, and that much higher in 11. Only 10 of the lower ones were converged saddles that lead to the products, and those were at most 0.5 eV lower.", "As a test of the program alone, VASP made r²SCAN+rVV10 single points on the same structures for 1099 steps of smaller fragments without spin. Its barriers differed from our DFT code's by a mean 0.004 eV (0.6% of their mean size), and by at most 0.03."], "outcome": "The top is a saddle that was converged on DFT's forces, with a negative curvature along its mode. DFT relaxations from its two sides gave the structures before and after it. Those could stop at 0.05 eV/Å, so either may be a shelf and no true minimum.", "top_above_the_reactants_eV": {"rev-vdW-DF2": 0.41, "r²SCAN+rVV10": 0.43, "optB88-vdW": 0.4, "RPBE": 0.44, "range": "0.04 eV, 10% of their mean size (0.03 eV without RPBE)"}, "reaction_energy_eV": {"rev-vdW-DF2": -1.05, "r²SCAN+rVV10": -1.1, "optB88-vdW": -1.09, "RPBE": -1.1, "range": "0.05 eV, 5% of their mean size (0.05 eV without RPBE)", "signs": "agree"}, "rates": {"about": "By transition-state theory, at kT/h over the highest in free energy of the top and the two sides, with no tunnelling, diffusion or count of equivalent paths. Where two fragments meet, a constant is per site, and is to be multiplied by both coverages. The adsorbate's atoms vibrate harmonically on a rigid slab, with imaginary modes and those under 50 cm⁻¹ raised to that, which understates the entropy of what is loosely bound.", "°C": [200, 300, 400], "forward": {"rev-vdW-DF2_zero_point_change_to_the_top_eV": -0.15, "rev-vdW-DF2_prefactor_over_the_top_at_300_°C_per_s": "5.0e+12", "log10_rate_constant_per_s": {"rev-vdW-DF2": [9.9, 10.4, 10.8], "r²SCAN+rVV10": [9.7, 10.2, 10.6], "optB88-vdW": [10.1, 10.6, 10.9], "RPBE": [9.6, 10.1, 10.5], "range": [0.5, 0.5, 0.4], "range_without_RPBE": [0.4, 0.4, 0.3]}}, "backward": {"rev-vdW-DF2_zero_point_change_to_the_top_eV": -0.07, "rev-vdW-DF2_prefactor_over_the_top_at_300_°C_per_s": "3.2e+12", "log10_rate_constant_per_s": {"rev-vdW-DF2": [-2.3, 0.3, 2.2], "r²SCAN+rVV10": [-3.1, -0.3, 1.6], "optB88-vdW": [-2.6, 0.0, 1.9], "RPBE": [-3.1, -0.4, 1.6], "range": [0.8, 0.7, 0.6], "range_without_RPBE": [0.8, 0.6, 0.6]}}}, "in_rev-vdW-DF2": {"apart": {"COH*": "C to 2 Mo and 2 Si", "CO*": "C to 1 Mo", "H*": "H to 3 Mo"}, "along_the_path": {"before": {"eV_against_the_top_on_the_structures_mesh": -0.02, "parting_O2–H3_Å": 1.04, "bonded": "C to 1 Mo"}, "top": {"eV_against_the_top_on_the_structures_mesh": 0.0, "parting_O2–H3_Å": 1.14, "bonded": "C to 1 Mo"}, "after": {"eV_against_the_top_on_the_structures_mesh": -1.43, "parting_O2–H3_Å": 4.08, "bonded": "C to 1 Mo; H to 1 Si"}}, "at_the_top": {"bonds_to_the_slab_Å": {"C1–Mo(s)": [1.91]}, "own_bonds_Å": {"C1–O2": 1.24, "O2–H3": 1.14}, "bader_charge_e": -0.39, "bader_charges_e": {"C1": 0.38, "O2": -1.11, "H3": 0.34}, "work_function_eV": {"clean": 4.7, "with_it": 4.8}, "d_band_centre_of_the_bonded_atoms_when_clean_eV": -0.28, "largest_move_of_a_slab_atom_Å": 0.25, "wavenumbers_cm-1": "737i 72 229 381 444 544 649 1164 1666", "structure_Å": "C1 0.00 0.00 1.21; O2 -0.51 -0.73 2.07; H3 -1.10 -1.57 1.57; Mo(s) 0.59 0.84 -0.39"}}, "run_times": ["a search for a fragment's poses with the learned potential PET-MAD (75 atoms): 171 s on 16 vCPUs (AMD EPYC).", "a search for a step's saddles with the learned potential PET-MAD (75 atoms): 1,651 s on 16 vCPUs (AMD EPYC).", "rev-vdW-DF2 search for a saddle and its ends in our DFT code, with the learned potential PET-MAD choosing the steps (75 atoms): 635 s on 16 vCPUs (Intel Xeon).", "rev-vdW-DF2 relaxation of a slab in our DFT code (72 atoms): 31 s on 16 vCPUs (AMD EPYC).", "rev-vdW-DF2 single point on a slab in our DFT code, with a search for lower electronic states, 3 runs (72 to 75 atoms): 19 to 415 s each on 16 vCPUs (AMD EPYC).", "r²SCAN+rVV10 single point on a slab in our DFT code, with a search for lower electronic states, 2 runs (72 to 75 atoms): 95 to 222 s each on 16 vCPUs (AMD EPYC).", "optB88-vdW single point on a slab in our DFT code, with a search for lower electronic states, 2 runs (72 to 75 atoms): 30 to 62 s each on 16 vCPUs (AMD EPYC).", "RPBE single point on a slab in our DFT code, with a search for lower electronic states, 2 runs (72 to 75 atoms): 39 to 67 s each on 16 vCPUs (AMD EPYC).", "searches for saddles and their ends with a learned potential, and not DFT (75 atoms): 24 s on one shared H100.", "rev-vdW-DF2 force constants of an adsorbate by finite differences in our DFT code (75 atoms): 348 s on 16 vCPUs (AMD EPYC)."]}